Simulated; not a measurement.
{"formula": "Y2TiRh2", "space_group": "C2/c", "property": "magnetic ground state among collinear orders", "method": {"name": "r²SCAN", "program": "dft", "known_error": "On metals with no moment on V to Ni or in an f shell in our tests, it told rightly whether a magnet has a net moment or is an antiferromagnet in 4 of 7, gave moments to 7 of 18 that have no magnetic order, and made weak magnets' moments several times too large. Its competing phases and elements may have used any of our builds. Put on one zero, their energies agreed within 0.13 meV per atom in nine of ten, but about one magnetic run in fifty ended in another state."}, "notes": ["The moments are spins alone, and a site's is that within a sphere whose radius is about 0.4 of its atom's shortest bond."], "caution": "Some of these results are doubtful; see the notes after them.", "values": {"magnetic_order": "antiferromagnetic", "kind_of_order_is_decided_in_this_method": false, "net_moment_μB_per_formula_unit": 0.0, "site_moments_μB": {"Y": [0.03, -0.03], "Ti": [0.22, -0.22]}, "list_of_orders": [{"order": "parallel spins (0.4 μB on Ti)", "energy_meV_per_magnetic_atom": 0}, {"order": "the ground state's order (spins opposed in all of the Ti–Ti pairs at 3.88 Å, all at 5.70 Å and half at 5.84 Å)", "energy_meV_per_magnetic_atom": 4.5}, {"order": "spins opposed in 3/4 of the Ti–Ti pairs at 3.88 Å, all at 5.70 Å and 3/4 at 5.84 Å (0.2 μB on only half of the Ti)", "energy_meV_per_magnetic_atom": 6.9}, {"order": "spins opposed in none of the Ti–Ti pairs at 3.88 Å, none at 5.70 Å and all at 5.84 Å", "energy_meV_per_magnetic_atom": 6.9}]}, "structure": {"cell": {"a": 10.229, "b": 5.719, "c": 7.328, "beta": 102.5}, "sites": [["Y", "8f", 0.1484, 0.1236, 0.1491], ["Ti", "4e", 0, 0.6066, 0.25], ["Rh", "8f", 0.1312, 0.362, 0.5005]], "relaxed_in": "r²SCAN", "starting_structure": "a calculated one from the Alexandria database"}, "ground_state": {"method": "r²SCAN", "program": "dft", "energy_above_hull_meV_per_atom": 20}, "notes_on_the_results": {"notes": ["By their coarse meshes of k-points, the list's energies can be several meV off.", "The magnetic order is undecided, since the lowest states are too close to rank with confidence. One of them has a net moment of 0.8 μB per formula unit, and the values are for another. Spins are opposed in all of the Ti–Ti pairs at 3.86 Å. The spins form (110) layers 1.1 to 3.9 Å apart, two up and two down. DFT often gives a metal weak moments that the real one lacks, so this one's may not be real.", "This is the lowest state found from 12 collinear starts. The list's distances and energies, per Ti, are from rougher runs with fewer k-points, on the structure relaxed from parallel spins. With the two compared states relaxed and with the full k-points, this state lies 0.8 meV per Ti below parallel spins. The list leaves out further states, from +6.9 up."]}}